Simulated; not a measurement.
{"film": "Ru", "face": "Ru(0001)", "precursor": "Ru(acac)2(CO)2", "co_reactants": ["chd"], "abbreviations": {"Hacac": "acetylacetone (enol), C5H8O2", "acac": "acetylacetonate, C5H7O2", "chd": "1,3-cyclohexadiene, C6H8"}, "about": "A calculated cycle of thermal atomic layer deposition (ALD), in growth on one face of the film itself, so it says nothing of nucleation on another material. Its values are calculated, and use a measurement only where they say so. The precursor and the process may never have been tried, and volatility wasn't calculated. * marks an adsorbed species, (g) a gas and (s) a solid. Formulas show which atoms are joined, and no multiple bonds.", "caveat": "In rev-vdW-DF2's tests of this slab with Cl, CO and an adatom, a finer k-mesh than the energies' moved an energy of adsorption by up to 0.01 eV (0.5%), a wider cell (where the site was the same) by 0.01 eV (0.6%), and more held layers by 0.07 eV (3.3%), where the percentages are of those energies' mean size.", "series": ["Thermal ALD on Ru(0001) with chd, in which the metal's precursor changes", "Thermal ALD on Ru(0001) from Ru(acac)2(CO)2, in which the co-reactant changes", "Thermal ALD from Ru(acac)2(CO)2 and chd, in which the film or its face changes"], "conditions": "Ru(acac)2(CO)2 at 10 Pa for 2 s, then chd at 100 Pa for 10 s, each followed by 5 s in vacuum.", "method": {"slab": "The slab was cut from the crystal at rev-vdW-DF2's lattice (a = 2.711, c = 4.276 Å), and is 6.4 Å thick, with its lowest 50% of atoms held.", "dft": "Plane-wave PAW DFT in our DFT code. Each adsorbed fragment and each step was calculated alone on a slab about 11 to 14 Å wide. Learned potentials proposed poses and paths, and rev-vdW-DF2 gave the structures and the adsorbates' harmonic vibrations. r²SCAN+rVV10, optB88-vdW and RPBE are single points on those. optB88-vdW is close kin to rev-vdW-DF2, so their agreement shows little. RPBE has no dispersion, and can leave a molecule unbound on those structures, which acts as a false barrier to its landing, so its kinetics means little for bulky precursors.", "network": "The steps were listed by rule: the loss of each ligand, the scissions of small fragments, chosen transfers of H and of ligands, and the ways to volatile products. A step outside that list may be faster. A metal complex or silane that any of our cycles doses is taken only in the pose in which it lands, even where a step makes it on the face. Some have a form that is lower by 0.2 to about 2 eV, so such a step can be far too slow. A larger ligand breaks down only by the one or two routes that a rough search with the learned potential PET-MAD found easiest, and takes H in one order. That choice matters: for one Ru precursor, adding other cycles' carbon fragments cut the growth 7 to 600 times, and the precursor's own deposition thousands of times.", "rates": "Harmonic transition-state theory, on the adsorbates' own modes less a saddle's lowest, with those under 50 cm⁻¹ raised to that, and ideal gases with their full entropy. There's no tunnelling, and equivalent paths count once. Diffusion and a molecule's landing in its adsorbed state are assumed to have no barrier. An atom joins or leaves a solid, with no barrier, as a bare adatom. On a flat face a lone one usually lies well above the solid, so the last ligand may leave more easily at a real step or island. A metal atom can also do so with one of the face's O, as at a kink, and in a further run with one halogen. Either can give etching, which may or may not be real. Where DFT's layers of a compound film's own elements, or of Al or Zn, gather into islands, atoms also pass straight between those and the solids, which can speed etching as well as growth, though a step's values are a lone adatom's. Other atoms first have to leave theirs.", "simulation": "Our own mean-field rate equations, with 15 sites a nm² and nothing fitted to measurements, ran from the clean face for up to 100 cycles. Residues can go on building up for thousands, so even a growth that isn't marked as still changing may later fall, or stop. By-products never return, one with a metal, Si or B but no C or H leaves no faster than its vapour pressure in that functional allows (where it isn't also a reactant, and the calculated solids and 100 Pa of O2 can make it up; RPBE's is often many powers of ten above the others', and can give false etching), and the face keeps its structure. In a cycle, residues stay on top and block the face, and a solid that their chemical potentials favour is only noted. The precursor was also run by itself, on the steps that all its cycles on this face share, and once more with its metal's carbides, nitrides, oxides and phosphides free to grow and one atomic layer of the film within reach. Any carbon of its own can also become graphite, with no barrier, in a third such run, and in no other. In those three its own O, and its N except on a nitride, are crowded as its other fragments are. No other solid has a surface of its own, so the model can miss the growth of an oxide that ends a real window. The cycles ended sooner only where they repeated exactly, or were very slow to integrate. Any others are marked as still changing if their deposit varied by over 5% plus 0.005 atoms a nm² in the last 30, unless they swing. A swing's mean can depend on the time steps. Bare foreign adatoms that are under 1e-20 a site name no solid, unless the face also holds islands of them, or bare carbon chains.", "crowding": "A fragment's binding weakens as in DFT's layers of it, or of one with the same two or more atoms other than H, and steeply beyond the densest, which a small cell can make too sharp for a large ligand. Any other, and NH3, is raised by the layer's spreading pressure times its van der Waals footprint, and if it's volatile by at most its binding. Any attraction in DFT's layers is left out, unless single atoms gather into islands. A gas with a calculated vapour pressure counts as volatile above 1e-4 Pa, a sharp switch that can itself start or stop the growth. Only this cycle's own layers lend their curves, so another cycle on this face may crowd the same fragment differently. A molecule that may lie on top of the layer takes almost no room, so one that evaporates slowly can pile up past a layer. A metal complex's saddle is raised as its reactants are, and any other by the mean of its two sides. There are no hydrogen bonds between unlike species, so NH3 and H2O are hindered too much. In 5678 of our rev-vdW-DF2 calculations of a fragment or a saddle in a layer of another, made after this rule was chosen, the mean rise was 0.52 eV, and 0.80 eV by this rule, whose mean error was 0.50 eV (77% of the rises' mean size). 40% of those layers were of O, CO, Cl or F, and 75% on pure metals. A full layer can jam, since a step's products need their whole size in it, which can give a false lack of growth. Growth can be very sensitive to those sizes: making one residue 7% smaller cut one cycle's a hundredfold, and giving fragments that differ only in H their own sizes, in place of one, moved some onsets by over 200 K, in several functionals alike. The model also assumes that H crowds only H, that bare metal atoms crowd only each other, that a co-reactant's own O, N, halogen, Si, B, Al or Zn species crowd only each other (but for O beside a halide or oxide precursor), and that all the rest crowd each other. In DFT's layers those groups do crowd each other. The assumption stands in for a real layer's defects and for reactions on top of it, so the groups' amounts can add up to more than a real face holds. One further run has a single group. Where a layer was calculated in two cells, and its lone fragment binds more strongly in the wider one than in the narrower, that gain is left out, as is any smaller repulsion."}, "checks_against_measurements": ["This model missed our pass mark against published processes (70% of each outcome right, and temperatures within 50 K, better than guessing their median and 75% in order). So did an earlier version, whose cases guided its changes. It ran at its own doses, on flat faces, and is fitted to no case, but wasn't built blind to any. Growth counted, self-limited or not, at any temperature that the paper tried, unless one foreign solid stayed favoured. The figures are rev-vdW-DF2's. Its new cases are too few for a pass. Of 6 processes that grew the metal, it grew it in 3, but all of those are just old cases with one more dose. In 6 that grew an oxide or a nitride, it grew no metal, but nothing else either. For 7 precursors, its temperatures of decomposition were a mean 219 K from the published ones (42% of the absolute temperature; +162 K with its sign), or 120 K (23%; +40 K) if their carbon can become graphite, against 85 K for guessing their median. Many of the published ones are only upper bounds, and one is disputed. On the old cases, which are no test of the changes, it grew the metal in 19 of the 24 that did (RPBE in 4, and rev-vdW-DF2 in 2 if every adsorbate crowds every other), and wrongly in 3 of the 11 that didn't. It was off by 78 K (16%; +58 K) in 18 lowest reported temperatures of growth, against 47 K for guessing, and by 267 K (50%; +255 K) in 8 of decomposition, or 126 K (24%; +37 K) with graphite, against 86 K. Temperatures outside 50 to 650 °C count as those ends, and without graphite 9 of the 15 precursors didn't decompose below 650 °C. Most of the processes that grew the metal burn the ligands of Ru, Rh or Ir, and none confirms the model's growth from a chloride, or of a silicide or an aluminide.", "Against the tabulated enthalpies of 26 whole reactions of 12 precursors (halides, carbonyls and RuO₄), for each molecule of precursor, the mean absolute error was 1.57 eV (47% of the mean size) in rev-vdW-DF2, 1.59 (47%) in r²SCAN+rVV10, 1.94 (57%) in optB88-vdW and 1.76 (52%) in RPBE. Every one was too far uphill in every method, so the methods' spread doesn't show this error. VASP repeated three of them in all but RPBE, and was a further 0.05 to 0.36 eV uphill (2% to 13% of the error). In rev-vdW-DF2, 93 differences between them of over 0.3 eV (5.1 on average) were 15% off, and 95% had the right sign. So rev-vdW-DF2 missed our pass mark (0.5 eV and 15%). For 3 that burn two precursors' ligands, the mean absolute error was 5.53 eV (8.9% of the mean size) in rev-vdW-DF2, 4.46 (7.1%) in r²SCAN+rVV10, 5.67 (9.1%) in optB88-vdW and 4.88 (7.8%) in RPBE. So rev-vdW-DF2 missed our pass mark (the same).", "Against 15 barriers of small molecules on Ru, Rh, Ir and NiAl, derived from measurements (three are those of functionals that match molecular beams, one of them RPBE), the mean absolute error was 0.41 eV (46% of the mean size) in rev-vdW-DF2, 0.50 (55%) in r²SCAN+rVV10, 0.35 (39%) in optB88-vdW and 0.16 (18%) in RPBE. On average rev-vdW-DF2 put the 7 from the gas 0.56 eV (77%) too low, the 5 splittings on the surface 0.29 eV (31%) too low and the 3 recombinations 0.28 eV (22%) too high. In rev-vdW-DF2, 29 differences between them of over 0.2 eV (0.87 on average) were 58% off, and 86% had the right sign. So rev-vdW-DF2 missed our pass mark (0.2 eV and 25%, with differences under 50% off and 85% right in sign). RPBE met it. Trends between faces are barely tested. No measured case had a halogen, a precursor or a large ligand, or was on Mo or a silicide.", "Against 9 binding energies of H, O and small molecules on Ru, Rh and Ir, derived from measurements, the mean absolute error was 0.33 eV (29% of the mean size) in rev-vdW-DF2, 0.49 (43%) in r²SCAN+rVV10, 0.33 (29%) in optB88-vdW and 0.29 (25%) in RPBE. In rev-vdW-DF2, all of them were too strong. RPBE's error is mostly that of NH₃ and two alkanes, which it binds too weakly or not at all. In rev-vdW-DF2, 7 differences between them of over 0.2 eV (0.61 on average) were 25% off, and 100% had the right sign. So rev-vdW-DF2 missed our pass mark (0.2 eV and 25%, with differences under 50% off and 85% right in sign). Trends between faces are barely tested. No measured case had a halogen, a precursor or a large ligand, or was on Mo or a compound."], "this_network": {"fragments": 87, "steps": {"with a saddle": 114, "with no saddle on their lowest proposed path": 3, "with an estimated top": 1}, "layers": 11}, "how_steps_are_given": "Each functional's list is the reaction energy and the barrier (electronic, in eV), and log10 of the rate constant per second at 200, 300 and 400 °C. All are for the bare face, and count from reactants that lie apart, so crowding changes them. A rate is the constant times each reactant's coverage, and a landing's is for one site at its dose's pressure. The bonds and the prefactor are rev-vdW-DF2's, and the prefactor goes with the electronic barrier at 300 °C. The lists of fastest steps rank only scissions, chosen transfers and desorption, and not additions or most other reverse steps, which may be faster.", "cycle": {"simulation": "rev-vdW-DF2's at 400 °C", "outcome": "no growth of Ru, with solid C favoured", "route": "A closed route for one unit of film, which doesn't run at any useful rate. It's pieced together from the commonest steps in any of that simulation's cycles, with a preference for taking up a co-reactant and for ordinary by-products.", "net": {"reaction": "Ru(acac)2(CO)2(g) + chd(g) → Ru(s) + cyclo[CH2CH2CH2CH2CHCH](g) + 3 C2H4(g) + 6 CO(g)", "electronic energy, and free energy at 200, 300 and 400 °C with each gas at 1 bar, in eV": {"rev-vdW-DF2": [7.84, 1.26, 0.02, -1.2], "r²SCAN+rVV10": [8.59, 2.01, 0.77, -0.45], "optB88-vdW": [7.66, 1.08, -0.15, -1.37], "RPBE": [5.89, -0.69, -1.93, -3.15]}, "agreement": "The functionals disagree on the sign at 300 °C, where they differ by up to 2.70 eV, or 376% of its mean size.", "by_other_methods": {"about": "Enthalpy at 298 K, partly from measurement. The gases and the solid's free atoms are in each method, in Gaussians, with rev-vdW-DF2's vibrations. The atoms condense by their elements' measured enthalpies of sublimation (CRC Handbook, 2000), and a compound forms from its elements in rev-vdW-DF2. It has no spin–orbit coupling, whose lowering of a heavy atom would put deposition further downhill. No rate or simulation uses it. Against the tabulated enthalpies of 12 reductions of gaseous halides and oxides by H₂, the mean absolute error was 0.46 eV (20% of the mean size) in ωB97M-V, 0.55 (23%) in ωB97M(2) and 0.35 (15%) in CCSD(T). So ωB97M-V missed our pass mark (0.5 eV and 15%). On the 26 reactions by which the slabs' methods were checked, the mean absolute error was 0.72 eV (21% of the mean size) in ωB97M-V, 0.85 (25%) in ωB97M(2) and 0.32 (9.4%) in CCSD(T). On the 3 that burn ligands, the mean absolute error was 1.68 eV (2.7% of the mean size) in ωB97M-V, 1.68 (2.7%) in ωB97M(2) and 0.32 (2.1%) in CCSD(T) (on the 1 that gave a value). No scored case had Rh or Ir.", "enthalpy_at_25_°C_eV": {"CCSD(T)": 4.71, "ωB97M-V": 4.75, "ωB97M(2)": 5.33}}}, "doses": [{"dose": "Ru(acac)2(CO)2", "sum": "Ru(acac)2(CO)2(g) + 22 CCHC* → Ru(s) + 8 CCHCHCCHC* + 6 CCHCHC* + 6 CO(g)", "steps": [{"step": "Ru(acac)2(CO)2(g) → Ru(acac)2(CO)2*", "rev-vdW-DF2": [-2.88, 0.0, 3.6, 3.6, 3.6], "r²SCAN+rVV10": [-3.7, 0.0, 3.6, 3.6, 3.6], "optB88-vdW": [-2.76, 0.0, 3.6, 3.6, 3.6], "RPBE": [0.52, 0.52, -9.6, -8.7, -8.1]}, {"step": "Ru(acac)2(CO)2* → Ru(CH3C(O)CHC(CH2)O)(acac)(CO)2* + H*", "rev-vdW-DF2": [-1.63, 0.04, 13.0, 13.1, 13.1], "r²SCAN+rVV10": [-1.8, 0.05, 13.0, 13.1, 13.1], "optB88-vdW": [-1.52, 0.07, 13.0, 13.0, 13.0], "RPBE": [-0.78, 0.06, 13.0, 13.0, 13.1], "bonds_at_the_saddle": "C–H 1.41 Å", "log10_prefactor": 13.4}, {"step": "Ru(CH3C(O)CHC(CH2)O)(acac)(CO)2* → Ru(acac)(CO)2* + CH3C(O)CHC(CH2)O*", "note": "Its lowest proposed path had no saddle. Any further barrier is the height of a pose on that path over the lowest one.", "rev-vdW-DF2": [-0.63, 0.51, 7.4, 8.4, 9.0], "r²SCAN+rVV10": [-0.58, 0.58, 6.7, 7.7, 8.5], "optB88-vdW": [-0.45, 0.52, 7.3, 8.3, 8.9], "RPBE": [-0.52, 0.57, 6.7, 7.8, 8.5], "log10_prefactor": 12.8}, {"step": "Ru(acac)(CO)2* → Ru(acac)(CO)* + CO*", "rev-vdW-DF2": [0.14, 0.37, 10.6, 11.3, 11.9], "r²SCAN+rVV10": [0.18, 0.37, 10.5, 11.3, 11.8], "optB88-vdW": [-0.04, 0.27, 11.5, 12.1, 12.5], "RPBE": [-0.89, 0.07, 13.0, 13.1, 13.1], "bonds_at_the_saddle": "Ru–C 2.89 Å", "log10_prefactor": 14.5}, {"step": "Ru(acac)(CO)* → Ru(acac)* + CO*", "rev-vdW-DF2": [0.16, 0.18, 10.5, 10.7, 10.9], "r²SCAN+rVV10": [0.18, 0.18, 11.6, 11.6, 11.6], "optB88-vdW": [0.14, 0.27, 9.5, 9.9, 10.2], "RPBE": [0.0, 0.83, 3.6, 5.0, 6.0], "bonds_at_the_saddle": "Ru–C 2.34 Å", "log10_prefactor": 12.3}, {"step": "Ru(acac)* → Ru(CH3C(O)CHC(CH2)O)* + H*", "rev-vdW-DF2": [-0.72, 0.23, 10.7, 10.9, 11.0], "r²SCAN+rVV10": [-0.91, 0.08, 12.4, 12.2, 12.1], "optB88-vdW": [-0.56, 0.43, 8.6, 9.2, 9.5], "RPBE": [0.11, 1.06, 1.9, 3.6, 4.8], "bonds_at_the_saddle": "C–H 1.39 Å", "log10_prefactor": 12.9}, {"step": "Ru(CH3C(O)CHC(CH2)O)* → Ru* + CH3C(O)CHC(CH2)O*", "rev-vdW-DF2": [-0.05, 0.51, 7.1, 8.0, 8.7], "r²SCAN+rVV10": [-0.1, 0.51, 7.1, 8.0, 8.7], "optB88-vdW": [0.04, 0.51, 7.1, 8.0, 8.7], "RPBE": [0.18, 0.55, 6.7, 7.7, 8.4], "bonds_at_the_saddle": "Ru–O 2.33 Å", "log10_prefactor": 12.5}, {"step": "CH3C(O)CHC(CH2)O* → CH2C(O)CHC(CH2)O* + H*", "times": "2", "rev-vdW-DF2": [-0.6, 0.17, 11.9, 12.1, 12.2], "r²SCAN+rVV10": [-0.65, 0.18, 11.8, 12.0, 12.1], "optB88-vdW": [-0.53, 0.25, 11.0, 11.3, 11.5], "RPBE": [-0.47, 0.27, 10.9, 11.2, 11.4], "bonds_at_the_saddle": "C–H 1.44 Å", "log10_prefactor": 13.5}, {"step": "CH2C(O)CHC(CH2)O* → CH2C(O)CHC(CH)O* + H*", "times": "2", "rev-vdW-DF2": [0.43, 0.96, 4.6, 6.2, 7.2], "r²SCAN+rVV10": [0.42, 0.98, 4.4, 6.0, 7.1], "optB88-vdW": [0.56, 1.09, 3.3, 5.0, 6.3], "RPBE": [0.59, 1.13, 2.9, 4.7, 6.0], "bonds_at_the_saddle": "C–H 1.65 Å", "log10_prefactor": 14.6}, {"step": "CH2C(O)CHC(CH)O* → CH2C(O)CHC(C)O* + H*", "times": "2", "rev-vdW-DF2": [-0.2, 0.45, 9.4, 10.1, 10.6], "r²SCAN+rVV10": [-0.29, 0.41, 9.9, 10.5, 10.9], "optB88-vdW": [-0.16, 0.5, 8.9, 9.7, 10.2], "RPBE": [-0.2, 0.45, 9.4, 10.1, 10.5], "bonds_at_the_saddle": "C–H 1.62 Å", "log10_prefactor": 14.0}, {"step": "CH2C(O)CHC(C)O* → CH2C(CH)O* + CCO*", "times": "2", "rev-vdW-DF2": [0.13, 0.92, 5.1, 6.7, 7.9], "r²SCAN+rVV10": [0.21, 1.06, 3.6, 5.5, 6.9], "optB88-vdW": [0.12, 0.91, 5.2, 6.8, 8.0], "RPBE": [-0.25, 0.66, 7.9, 9.1, 9.9], "bonds_at_the_saddle": "C–C 1.93 Å", "log10_prefactor": 14.9}, {"step": "CH2C(CH)O* → CH2C(C)O* + H*", "times": "2", "rev-vdW-DF2": [-0.27, 0.37, 10.2, 10.7, 11.1], "r²SCAN+rVV10": [-0.33, 0.36, 10.3, 10.8, 11.2], "optB88-vdW": [-0.23, 0.41, 9.7, 10.3, 10.8], "RPBE": [-0.22, 0.41, 9.7, 10.3, 10.8], "bonds_at_the_saddle": "C–H 1.61 Å", "log10_prefactor": 14.0}, {"step": "CH2C(C)O* → CCO* + CH2*", "times": "2", "rev-vdW-DF2": [-0.27, 0.54, 8.8, 9.7, 10.3], "r²SCAN+rVV10": [-0.24, 0.63, 7.9, 9.0, 9.7], "optB88-vdW": [-0.24, 0.61, 8.1, 9.1, 9.8], "RPBE": [-0.49, 0.41, 10.3, 10.9, 11.3], "bonds_at_the_saddle": "C–C 1.91 Å", "log10_prefactor": 14.5}, {"step": "CCHC* → CHC* + C*", "times": "8", "rev-vdW-DF2": [-0.33, 0.91, 4.3, 5.9, 7.1], "r²SCAN+rVV10": [-0.47, 0.86, 4.7, 6.3, 7.4], "optB88-vdW": [-0.3, 0.95, 3.9, 5.6, 6.8], "RPBE": [-0.27, 0.96, 3.7, 5.5, 6.7], "bonds_at_the_saddle": "C–C 1.90 Å", "log10_prefactor": 13.9}, {"step": "CCO* → CO* + C*", "times": "4", "rev-vdW-DF2": [-0.63, 0.38, 9.0, 9.6, 10.0], "r²SCAN+rVV10": [-0.81, 0.31, 9.7, 10.2, 10.6], "optB88-vdW": [-0.62, 0.43, 8.4, 9.2, 9.7], "RPBE": [-0.59, 0.44, 8.4, 9.1, 9.6], "bonds_at_the_saddle": "C–C 1.76 Å", "log10_prefactor": 13.0}, {"step": "CO* → CO(g)", "times": "6", "rev-vdW-DF2": [2.03, 2.03, -5.3, -1.7, 0.8], "r²SCAN+rVV10": [2.22, 2.22, -7.3, -3.4, -0.6], "optB88-vdW": [1.99, 1.99, -4.8, -1.3, 1.1], "RPBE": [1.65, 1.65, -1.2, 1.7, 3.7], "log10_prefactor": 16.2}, {"step": "CH2* → CH* + H*", "times": "2", "rev-vdW-DF2": [-0.59, 0.07, 12.9, 12.9, 13.0], "r²SCAN+rVV10": [-0.65, 0.06, 13.0, 13.0, 13.0], "optB88-vdW": [-0.57, 0.08, 12.7, 12.8, 12.8], "RPBE": [-0.55, 0.07, 12.8, 12.9, 12.9], "bonds_at_the_saddle": "C–H 1.50 Å", "log10_prefactor": 13.5}, {"step": "CH* → C* + H*", "times": "2", "rev-vdW-DF2": [0.05, 0.84, 5.2, 6.6, 7.6], "r²SCAN+rVV10": [-0.04, 0.82, 5.4, 6.8, 7.8], "optB88-vdW": [0.11, 0.9, 4.6, 6.1, 7.2], "RPBE": [0.12, 0.9, 4.7, 6.2, 7.2], "bonds_at_the_saddle": "C–H 1.62 Å", "log10_prefactor": 14.1}, {"step": "CCHC* + H* → CHCHC*", "times": "14", "rev-vdW-DF2": [-0.09, 0.56, 7.3, 8.3, 9.1], "r²SCAN+rVV10": [-0.06, 0.6, 6.9, 8.0, 8.8], "optB88-vdW": [-0.17, 0.56, 7.3, 8.4, 9.1], "RPBE": [-0.14, 0.56, 7.3, 8.4, 9.1], "bonds_at_the_saddle": "C–H 1.67 Å", "log10_prefactor": 13.3}, {"step": "CHCHC* + C* → CCHCHC*", "times": "14", "rev-vdW-DF2": [-0.28, 1.02, 2.0, 3.9, 5.3], "r²SCAN+rVV10": [-0.14, 1.16, 0.5, 2.7, 4.2], "optB88-vdW": [-0.3, 1.04, 1.8, 3.8, 5.1], "RPBE": [-0.34, 1.01, 2.1, 4.0, 5.4], "bonds_at_the_saddle": "C–C 2.00 Å", "log10_prefactor": 12.9}, {"step": "CCHCHC* + CHC* → CCHCHCCHC*", "times": "8", "rev-vdW-DF2": [0.03, 1.13, 0.9, 3.0, 4.5], "r²SCAN+rVV10": [0.11, 1.23, -0.1, 2.2, 3.8], "optB88-vdW": [-0.01, 1.15, 0.8, 2.9, 4.4], "RPBE": [0.05, 1.18, 0.4, 2.6, 4.2], "bonds_at_the_saddle": "C–C 1.89 Å", "log10_prefactor": 13.0}, {"step": "Ru* → Ru(s)", "reaction_energy_eV": {"rev-vdW-DF2": -1.34, "r²SCAN+rVV10": -1.37, "optB88-vdW": -1.26, "RPBE": -1.24}}]}, {"dose": "chd", "sum": "chd(g) + 8 CCHCHCCHC* + 6 CCHCHC* → cyclo[CH2CH2CH2CH2CHCH](g) + 3 C2H4(g) + 22 CCHC*", "steps": [{"step": "chd(g) → chd*", "rev-vdW-DF2": [-2.48, 0.0, 5.0, 4.9, 4.9], "r²SCAN+rVV10": [-2.89, 0.0, 5.0, 4.9, 4.9], "optB88-vdW": [-2.29, 0.0, 5.0, 4.9, 4.9], "RPBE": [-0.72, 0.0, 5.0, 4.9, 4.9]}, {"step": "CCHCHCCHC* → CCHCHC* + CHC*", "times": "8", "rev-vdW-DF2": [-0.03, 1.11, 2.3, 4.3, 5.7], "r²SCAN+rVV10": [-0.11, 1.12, 2.2, 4.2, 5.6], "optB88-vdW": [0.01, 1.16, 1.7, 3.8, 5.3], "RPBE": [-0.05, 1.13, 2.1, 4.1, 5.6], "bonds_at_the_saddle": "C–C 1.89 Å", "log10_prefactor": 14.0}, {"step": "CCHCHC* → CHCHC* + C*", "times": "14", "rev-vdW-DF2": [0.28, 1.3, -0.4, 1.9, 3.6], "r²SCAN+rVV10": [0.14, 1.3, -0.4, 2.0, 3.6], "optB88-vdW": [0.3, 1.33, -0.7, 1.7, 3.4], "RPBE": [0.34, 1.35, -1.0, 1.5, 3.2], "bonds_at_the_saddle": "C–C 2.00 Å", "log10_prefactor": 13.4}, {"step": "CHCHC* → CCHC* + H*", "times": "14", "rev-vdW-DF2": [0.09, 0.65, 7.6, 8.6, 9.3], "r²SCAN+rVV10": [0.06, 0.66, 7.5, 8.5, 9.2], "optB88-vdW": [0.17, 0.73, 6.7, 7.9, 8.7], "RPBE": [0.14, 0.7, 7.0, 8.1, 8.9], "bonds_at_the_saddle": "C–H 1.67 Å", "log10_prefactor": 14.3}, {"step": "chd* + H* → cyclo[CH2CH2CH2CHCHCH]*", "rev-vdW-DF2": [0.26, 0.72, 5.2, 6.6, 7.6], "r²SCAN+rVV10": [0.34, 0.78, 4.6, 6.1, 7.2], "optB88-vdW": [0.14, 0.71, 5.3, 6.7, 7.7], "RPBE": [0.05, 0.65, 5.9, 7.2, 8.1], "bonds_at_the_saddle": "C–H 1.43 Å", "log10_prefactor": 12.9}, {"step": "cyclo[CH2CH2CH2CHCHCH]* + H* → cyclo[CH2CH2CH2CH2CHCH]*", "rev-vdW-DF2": [0.66, 0.76, 4.9, 6.4, 7.4], "r²SCAN+rVV10": [0.72, 0.82, 4.3, 5.9, 7.0], "optB88-vdW": [0.6, 0.77, 4.9, 6.4, 7.4], "RPBE": [0.47, 0.69, 5.6, 7.0, 8.0], "bonds_at_the_saddle": "C–H 1.45 Å", "log10_prefactor": 13.1}, {"step": "cyclo[CH2CH2CH2CH2CHCH]* → cyclo[CH2CH2CH2CH2CHCH](g)", "rev-vdW-DF2": [1.47, 1.47, 1.4, 4.2, 6.1], "r²SCAN+rVV10": [1.8, 1.8, -2.0, 1.3, 3.7], "optB88-vdW": [1.37, 1.37, 2.6, 5.1, 6.9], "RPBE": [-0.09, 0.0, 13.0, 13.1, 13.1], "log10_prefactor": 17.1}, {"step": "CHC* + H* → CH2C*", "times": "3", "rev-vdW-DF2": [0.1, 0.9, 3.8, 5.4, 6.6], "r²SCAN+rVV10": [0.18, 0.94, 3.3, 5.1, 6.3], "optB88-vdW": [-0.03, 0.91, 3.7, 5.4, 6.6], "RPBE": [-0.05, 0.89, 3.9, 5.6, 6.8], "bonds_at_the_saddle": "C–H 1.48 Å", "log10_prefactor": 13.4}, {"step": "CH2C* + H* → CH2CH*", "times": "3", "rev-vdW-DF2": [0.52, 0.62, 6.5, 7.7, 8.5], "r²SCAN+rVV10": [0.57, 0.66, 6.1, 7.3, 8.2], "optB88-vdW": [0.5, 0.62, 6.5, 7.7, 8.5], "RPBE": [0.49, 0.6, 6.7, 7.8, 8.6], "bonds_at_the_saddle": "C–H 1.52 Å", "log10_prefactor": 13.1}, {"step": "CH2CH* + H* → C2H4*", "times": "3", "rev-vdW-DF2": [0.31, 0.59, 6.7, 7.9, 8.7], "r²SCAN+rVV10": [0.35, 0.62, 6.4, 7.6, 8.4], "optB88-vdW": [0.27, 0.59, 6.7, 7.9, 8.7], "RPBE": [0.28, 0.58, 6.8, 8.0, 8.7], "bonds_at_the_saddle": "C–H 1.57 Å", "log10_prefactor": 13.1}, {"step": "C2H4* → C2H4(g)", "times": "3", "rev-vdW-DF2": [1.45, 1.45, 1.4, 4.1, 6.0], "r²SCAN+rVV10": [1.72, 1.72, -1.5, 1.7, 3.9], "optB88-vdW": [1.28, 1.28, 3.3, 5.6, 7.3], "RPBE": [0.53, 0.53, 11.2, 12.2, 12.9], "log10_prefactor": 16.9}, {"step": "CHC* + C* → CCHC*", "times": "8", "rev-vdW-DF2": [0.33, 1.23, 0.0, 2.3, 3.9], "r²SCAN+rVV10": [0.47, 1.34, -1.1, 1.4, 3.1], "optB88-vdW": [0.3, 1.25, -0.1, 2.2, 3.8], "RPBE": [0.27, 1.23, 0.1, 2.3, 3.9], "bonds_at_the_saddle": "C–C 1.90 Å", "log10_prefactor": 13.1}, {"step": "C* + H* → CH*", "times": "6", "rev-vdW-DF2": [-0.05, 0.79, 4.9, 6.4, 7.5], "r²SCAN+rVV10": [0.04, 0.86, 4.2, 5.8, 7.0], "optB88-vdW": [-0.11, 0.79, 5.0, 6.4, 7.5], "RPBE": [-0.12, 0.78, 5.1, 6.6, 7.6], "bonds_at_the_saddle": "C–H 1.62 Å", "log10_prefactor": 13.4}, {"step": "2 CH* → C2H2*", "times": "3", "rev-vdW-DF2": [0.42, 1.22, -0.2, 2.1, 3.7], "r²SCAN+rVV10": [0.53, 1.34, -1.6, 1.0, 2.7], "optB88-vdW": [0.45, 1.23, -0.4, 2.0, 3.6], "RPBE": [0.38, 1.17, 0.3, 2.5, 4.1], "bonds_at_the_saddle": "C–C 2.09 Å", "log10_prefactor": 12.8}, {"step": "C2H2* → CHC* + H*", "times": "3", "rev-vdW-DF2": [-0.07, 0.68, 7.3, 8.3, 9.1], "r²SCAN+rVV10": [-0.15, 0.65, 7.6, 8.6, 9.4], "optB88-vdW": [-0.02, 0.73, 6.7, 7.9, 8.8], "RPBE": [-0.01, 0.74, 6.6, 7.8, 8.7], "bonds_at_the_saddle": "C–H 1.59 Å", "log10_prefactor": 14.3}]}]}, "competing_reactions": {"fastest_steps_of_each_reactant_and_ligand": {"Ru(acac)2(CO)2*": [{"step": "Ru(acac)2(CO)2* → Ru(CH3C(O)CHC(CH2)O)(acac)(CO)2* + H*", "values": "as above"}, {"step": "Ru(acac)2(CO)2* → Ru(acac)2(CO)* + CO*", "rev-vdW-DF2": [-1.41, 0.1, 11.3, 11.6, 11.8], "r²SCAN+rVV10": [-1.51, 0.24, 9.8, 10.4, 10.8], "optB88-vdW": [-1.33, 0.02, 12.2, 12.3, 12.4], "RPBE": [-0.73, 0.04, 12.0, 12.2, 12.3], "bonds_at_the_saddle": "Ru–C 2.38 Å", "log10_prefactor": 12.5}, {"step": "Ru(acac)2(CO)2* → Ru(acac)(CO)2* + acac*", "note": "Its top is the highest of several saddles.", "rev-vdW-DF2": [-1.73, 0.7, 5.7, 7.0, 8.0], "r²SCAN+rVV10": [-1.67, 0.76, 5.0, 6.5, 7.6], "optB88-vdW": [-1.52, 0.62, 6.5, 7.7, 8.6], "RPBE": [-0.88, 0.78, 4.8, 6.3, 7.4], "bonds_at_the_saddle": "Ru–O 2.09 Å", "log10_prefactor": 13.2}, {"step": "Ru(acac)2(CO)2* → Ru(acac)2(CO)2(g)", "rev-vdW-DF2": [2.88, 2.88, -10.0, -4.5, -0.7], "r²SCAN+rVV10": [3.7, 3.7, -18.8, -11.7, -6.8], "optB88-vdW": [2.76, 2.76, -8.8, -3.5, 0.2], "RPBE": [-0.52, 0.0, 13.0, 13.1, 13.1], "log10_prefactor": 20.8}], "chd*": [{"step": "chd* → cyclo[CH2CHCHCHCHCH]* + H*", "rev-vdW-DF2": [-0.78, 0.02, 13.0, 13.1, 13.1], "r²SCAN+rVV10": [-0.83, 0.02, 13.0, 13.1, 13.1], "optB88-vdW": [-0.72, 0.09, 13.0, 13.1, 13.1], "RPBE": [-0.64, 0.1, 12.9, 12.9, 13.0], "bonds_at_the_saddle": "C–H 1.39 Å", "log10_prefactor": 13.2}, {"step": "chd* → chd(g)", "rev-vdW-DF2": [2.48, 2.48, -8.4, -3.8, -0.6], "r²SCAN+rVV10": [2.89, 2.89, -12.8, -7.4, -3.7], "optB88-vdW": [2.29, 2.29, -6.4, -2.1, 0.8], "RPBE": [0.72, 0.72, 10.3, 11.7, 12.6], "log10_prefactor": 18.0}], "acac*": [{"step": "acac* → CH3C(O)CHC(CH2)O* + H*", "rev-vdW-DF2": [-0.54, 0.24, 12.0, 12.2, 12.4], "r²SCAN+rVV10": [-0.72, 0.12, 13.0, 13.1, 13.1], "optB88-vdW": [-0.45, 0.34, 11.0, 11.4, 11.7], "RPBE": [-0.41, 0.34, 11.0, 11.4, 11.7], "bonds_at_the_saddle": "C–H 1.43 Å", "log10_prefactor": 14.4}], "CO*": [{"step": "CO* → CO(g)", "values": "as above"}, {"step": "CO* → C* + O*", "rev-vdW-DF2": [-0.25, 2.03, -8.7, -5.1, -2.5], "r²SCAN+rVV10": [-0.44, 2.07, -9.1, -5.4, -2.8], "optB88-vdW": [-0.18, 2.13, -9.8, -5.9, -3.2], "RPBE": [0.21, 2.42, -12.9, -8.5, -5.4], "bonds_at_the_saddle": "C–O 1.77 Å", "log10_prefactor": 12.8}]}, "the_precursor_alone": {"about": "One dose and purge of the precursor on the clean face at 400 °C, in rev-vdW-DF2's simulation.", "gases_given_off_less_taken_up_per_nm2": {"H2(g)": 13, "CO(g)": 11, "Ru(acac)2(CO)2(g)": -1.9}, "left_on_each_nm2": {"C2*": 5.2, "C*": 0.55, "CHC*": 0.12, "CH*": 0.067}, "one_of_its_routes": "Ru(acac)2(CO)2(g) → Ru(s) + 6 CO(g) + 7 H2(g) + 3 C2*", "steps": [{"step": "Ru(acac)2(CO)2(g) → Ru(acac)2(CO)2*", "values": "as above"}, {"step": "Ru(acac)2(CO)2* → Ru(CH3C(O)CHC(CH2)O)(acac)(CO)2* + H*", "values": "as above"}, {"step": "Ru(CH3C(O)CHC(CH2)O)(acac)(CO)2* → Ru(acac)(CO)2* + CH3C(O)CHC(CH2)O*", "values": "as above"}, {"step": "Ru(acac)(CO)2* → Ru(acac)(CO)* + CO*", "values": "as above"}, {"step": "Ru(acac)(CO)* → Ru(acac)* + CO*", "values": "as above"}, {"step": "Ru(acac)* → Ru(CH3C(O)CHC(CH2)O)* + H*", "values": "as above"}, {"step": "Ru(CH3C(O)CHC(CH2)O)* → Ru* + CH3C(O)CHC(CH2)O*", "values": "as above"}, {"step": "CH3C(O)CHC(CH2)O* → CH2C(O)CHC(CH2)O* + H*", "times": "2", "values": "as above"}, {"step": "CH2C(O)CHC(CH2)O* → CH2C(O)CHC(CH)O* + H*", "times": "2", "values": "as above"}, {"step": "CH2C(O)CHC(CH)O* → CH2C(O)CHC(C)O* + H*", "times": "2", "values": "as above"}, {"step": "CH2C(O)CHC(C)O* → CH2C(CH)O* + CCO*", "times": "2", "values": "as above"}, {"step": "CH2C(CH)O* → CH2C(C)O* + H*", "times": "2", "values": "as above"}, {"step": "CH2C(C)O* → CCO* + CH2*", "times": "2", "values": "as above"}, {"step": "CCO* → CO* + C*", "times": "4", "values": "as above"}, {"step": "CO* → CO(g)", "times": "6", "values": "as above"}, {"step": "CH2* → CH* + H*", "times": "2", "values": "as above"}, {"step": "Ru* → Ru(s)", "values": "as above"}, {"step": "CH* + C* → CHC*", "times": "3", "rev-vdW-DF2": [0.3, 1.35, -1.4, 1.1, 2.9], "r²SCAN+rVV10": [0.41, 1.48, -2.8, 0.0, 1.9], "optB88-vdW": [0.32, 1.36, -1.5, 1.1, 2.8], "RPBE": [0.26, 1.31, -0.9, 1.5, 3.2], "bonds_at_the_saddle": "C–C 2.12 Å", "log10_prefactor": 13.0}, {"step": "CHC* → C2* + H*", "times": "3", "rev-vdW-DF2": [0.48, 1.31, 0.7, 2.9, 4.5], "r²SCAN+rVV10": [0.42, 1.31, 0.7, 2.9, 4.5], "optB88-vdW": [0.52, 1.35, 0.3, 2.6, 4.2], "RPBE": [0.55, 1.37, 0.0, 2.4, 4.0], "bonds_at_the_saddle": "C–H 1.60 Å", "log10_prefactor": 14.4}, {"step": "C* + H* → CH*", "values": "as above"}, {"step": "2 H* → H2*, with no saddle by assumption", "times": "7", "note": "Many starts of H2* fell apart as they relaxed on the learned potential PET-MAD, so the simulation lets it split and rejoin with no saddle, beside any path that has one. DFT didn't test that.", "reaction_energy_eV": {"rev-vdW-DF2": 0.71, "r²SCAN+rVV10": 0.77, "optB88-vdW": 0.67, "RPBE": 0.66}}, {"step": "H2* → H2(g)", "times": "7", "rev-vdW-DF2": [0.52, 0.52, 9.1, 9.9, 10.5], "r²SCAN+rVV10": [0.69, 0.69, 7.3, 8.5, 9.3], "optB88-vdW": [0.44, 0.44, 9.9, 10.6, 11.1], "RPBE": [0.28, 0.28, 11.6, 12.0, 12.3], "log10_prefactor": 14.5}]}, "by_thermodynamics": {"about": "Each reactant's most favourable overall reaction by itself or with the film, whatever its rate, among the calculated solids and this network's gases, by rev-vdW-DF2's free energy at 300 °C.", "Ru(acac)2(CO)2": {"reaction": "Ru(acac)2(CO)2(g) → Ru(s) + 11/2 C(s) + 3 CO2(g) + 7/2 CH4(g)", "electronic energy, and free energy at 200, 300 and 400 °C with each gas at 1 bar, in eV": {"rev-vdW-DF2": [-3.04, -6.67, -7.35, -8.02], "r²SCAN+rVV10": [-2.85, -6.47, -7.16, -7.82], "optB88-vdW": [-2.87, -6.49, -7.18, -7.85], "RPBE": [-3.36, -6.99, -7.67, -8.34]}, "agreement": "The functionals agree on the sign at 300 °C, where they differ by up to 0.51 eV, or 7% of its mean size."}, "chd": {"reaction": "chd(g) → 4 C(s) + 2 CH4(g)", "electronic energy, and free energy at 200, 300 and 400 °C with each gas at 1 bar, in eV": {"rev-vdW-DF2": [-2.61, -3.19, -3.29, -3.38], "r²SCAN+rVV10": [-2.76, -3.33, -3.44, -3.53], "optB88-vdW": [-2.65, -3.22, -3.32, -3.42], "RPBE": [-2.14, -2.71, -2.81, -2.91]}, "agreement": "The functionals agree on the sign at 300 °C, where they differ by up to 0.63 eV, or 20% of its mean size."}}, "decomposition_in_the_gas": {"method": "Single points in Gaussian bases in our DFT code, on PBE0-D3(BJ) structures, for the single steps that a search with the learned potential OrbMol-v2 found likeliest. Saddles have transition-state theory's rates, and bonds that break without one a ceiling, from rejoining at every collision. The rates are for 10 Pa of the vapour in 100 Pa of N2, and are forward ones alone, so less is lost where the products rejoin. Surfaces, chains and routes of several steps aren't counted, and can be far faster. Against 5 measured rates of silanes' and aluminium alkyls' eliminations at high pressure, the rates were off by a mean factor of 18.1 in ωB97M-V, 19.8 in PBE0-D3(BJ) and 86.0 in r²SCAN-D4. As free-energy barriers, in ωB97M-V, 8 differences between them of over 0.2 eV (0.68 on average) were 29% off, and 100% had the right sign. So ωB97M-V missed our pass mark (tenfold, with differences under 50% off and 85% right in sign). No transition metal's rate was checked, nor the slowing at low pressure. These rates aren't in the simulation.", "Ru(acac)2(CO)2": {"fastest_at_400_°C": "Ru(acac)2(CO)2 → Ru(acac)2(CO) + CO", "log10 of a ceiling on the calculated channels' forward rate per second at 200, 300 and 400 °C": {"ωB97M-V": [0.8, 3.8, 5.8], "PBE0-D3(BJ)": [-1.2, 2.2, 4.5], "r²SCAN-D4": [-3.8, 0.0, 2.6], "ωB97M(2)": [-1.1, 2.2, 4.6], "CCSD(T)": [-0.4, 2.8, 5.1]}}, "chd": {"fastest_at_400_°C": "chd → cyclo[CH2CHCHCHCHCH] + H", "doubts": ["A molecule with a ring or a multiple bond often falls apart fastest by a shift of hydrogen, a retro-ene step or its ring's opening, which the total lacks."], "log10 of a ceiling on the calculated channels' forward rate per second at 200, 300 and 400 °C": {"ωB97M-V": [-17.9, -11.9, -7.6], "PBE0-D3(BJ)": [-15.8, -10.2, -6.2], "r²SCAN-D4": [-14.8, -9.3, -5.4], "ωB97M(2)": [-18.4, -12.3, -7.9], "CCSD(T)": [-18.5, -12.3, -8.0]}}}}, "simulated_growth": {"about": "Simulated every 25 °C. Growth is the metal's atoms a nm² in the last cycle, and counts from 0.15. It's unlimited, as in chemical vapour deposition, if it's over 30 or if a dose of the precursor by itself still deposits over a quarter as much after 200 to 1,900 s of it, on the shared steps, which lack any traps or routes that this cycle's add. That deposit may then still be changing, by tenfold or more. What one reactant deposits otherwise is named at about that share, and etching is a net loss of the metal. Such rates assume an endless supply of gas. Self-limited growth needn't be saturated, since the cycle may clear the residues that stop a reactant by itself. A window is where growth is self-limited, the metal's share of the deposit is within 9 at.% of the film's, the precursor doesn't go on depositing with its residues, and no foreign solid is named. One is named only if it's favoured at the end of every dose (in unlimited growth, of the precursor's), among the elements and the incomplete set of compounds, nearly all binary, that were calculated. The face also has to hold over one atom a nm² of each of its foreign elements, even if only in whole ligands, so a solid may be favoured within a window too. Of several, the one that gains most for each of its atoms is named, though another may be more stable. All four functionals put every checked deposition from a halide, a carbonyl or RuO4 too far uphill, by about half of its enthalpy's mean size, so a lack of growth, or etching, may be false even where they agree.", "doubt": "The precursor's carbon has no sink in the model's main runs, so any that stays shuts the face, and limits the growth by assumption. A lack of deposition by the precursor alone, or a window's upper end, is therefore no sign that it's stable. In the other limit, if its carbon can also become graphite with no barrier, which may be too easy, the precursor alone first goes on depositing at 175 °C in rev-vdW-DF2. Only bare C atoms and chains become graphite, so any other fragments can jam the face, and delay that by over 100 K.", "rev-vdW-DF2": {"outcomes": {"50 to 600 °C": "no growth of Ru, with solid C favoured", "625 to 650 °C": "the equations couldn't be integrated"}, "°C": [100, 150, 200, 250, 300, 350, 400], "Ru in a cycle": [0, 0, 0, 0, 0, 0, 0], "Ru from the precursor alone, with no sink for its carbon": [0, 0, 0, 0, 0, 0, 0], "Ru from the precursor alone, if its residues can form solids, and its carbon graphite, with no barrier": [0, 0.061, 2.5, 49, 460, 2900, 14000], "C left in broken ligands by its first dose": [12, 14, 18, 14, 12, 12, 11], "at_400_°C_where_the_cycles_give_no_growth": {"left_on_each_nm2": {"CCHCHC*": 3.8, "CCHCHCCHC*": 0.33, "CCHC*": 0.15}}}, "r²SCAN+rVV10": {"outcomes": {"50 to 625 °C": "no growth of Ru, with solid C favoured", "650 °C": "the equations couldn't be integrated"}, "°C": [100, 150, 200, 250, 300, 350, 400], "Ru in a cycle": [0.0064, 0, 0, 0, 0, 0, 0], "Ru from the precursor alone, with no sink for its carbon": [0, 0, 0, 0, 0, 0, 0], "Ru from the precursor alone, if its residues can form solids, and its carbon graphite, with no barrier": [0, 0.011, 0.47, 11, 160, 1400, 8300], "C left in broken ligands by its first dose": [13, 12, 16, 16, 12, 12, 12], "at_400_°C_where_the_cycles_give_no_growth": {"left_on_each_nm2": {"CCHCHC*": 3.9, "CCHCHCCHC*": 0.27, "CCHC*": 0.12}}}, "optB88-vdW": {"outcomes": {"50 to 600 °C": "no growth of Ru, with solid C favoured", "625 °C": "the equations couldn't be integrated", "650 °C": "no growth of Ru, with solid C favoured"}, "°C": [100, 150, 200, 250, 300, 350, 400], "Ru in a cycle": [0.0052, 0, 0, 0, 0, 0, 0], "Ru from the precursor alone, with no sink for its carbon": [0, 0, 0, 0, 0, 0, 0], "Ru from the precursor alone, if its residues can form solids, and its carbon graphite, with no barrier": [0, 0.21, 8.0, 130, 960, 4900, 22000], "C left in broken ligands by its first dose": [12, 15, 17, 12, 12, 11, 11], "at_400_°C_where_the_cycles_give_no_growth": {"left_on_each_nm2": {"CCHCHC*": 3.9, "CCHCHCCHC*": 0.24, "CCHC*": 0.15}}}, "RPBE": {"outcomes": {"50 to 75 °C": "no growth of Ru", "100 to 650 °C": "no growth of Ru, with solid C favoured"}, "°C": [100, 150, 200, 250, 300, 350, 400], "Ru in a cycle": [0, 0, 0, 0, 0, 0, 0], "Ru from the precursor alone, with no sink for its carbon": [0, 0, 0, 0, 0, 0, 0], "Ru from the precursor alone, if its residues can form solids, and its carbon graphite, with no barrier": [0, 0, 0, 0, 0, 0, 0], "C left in broken ligands by its first dose": [0, 0, 0, 0, 0, 0, 0], "at_400_°C_where_the_cycles_give_no_growth": {"left_on_each_nm2": {"C*": 3.2, "CCHC*": 0.41, "CCHCHC*": 0.3, "C2*": 0.23}}}, "rev-vdW-DF2, if every adsorbate crowds every other": {"50 to 625 °C": "no growth of Ru, with solid C favoured", "650 °C": "the equations couldn't be integrated"}}, "one_simulated_cycle": {"about": "Cycle 24 of rev-vdW-DF2's simulation at 400 °C, on each nm². Only the largest amounts are given.", "doses": [{"dose": "Ru(acac)2(CO)2", "gases_given_off_less_taken_up": {}, "left_after_its_purge": {"CCHCHC*": 3.8, "CCHCHCCHC*": 0.34, "CCHC*": 0.17}}, {"dose": "chd", "gases_given_off_less_taken_up": {"chd(g)": -6200, "C6H6(g)": 6200, "H2(g)": 6200}, "left_after_its_purge": {"CCHCHC*": 3.8, "CCHCHCCHC*": 0.33, "CCHC*": 0.15}}]}, "simulated_window_up_to_400_°C": {"rev-vdW-DF2": "none", "r²SCAN+rVV10": "none", "optB88-vdW": "none", "RPBE": "none", "agreement": "No functional has one.", "rev-vdW-DF2, if every adsorbate crowds every other": "none"}}